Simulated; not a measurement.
{"series": "Capture at the (+2/+1) level of Al_Hf in Hf₀.₅Zr₀.₅O₂ in hafnia's polar orthorhombic form, with Hf and Zr in alternate (001) planes, alone and with a neighbouring defect", "what_changes": "the neighbour", "about": "These values are gathered from the members' own records, and the series may have further members that aren't given here. A pair of members is compared in the methods that have both. The methods disagree on it if two put it in opposite orders, each by more than any stated margin, and it's otherwise too close to tell if one is within that margin. Signs are counted likewise. A percentage is null where the mean size is within the margin. Agreement between methods doesn't show that they're right.", "quantities": [{"quantity": "the level above the valence band, in eV", "methods_and_checks": ["DFT, in supercells of 120 to 224 sites, with the screened hybrid HSE06, r²SCAN with 1/ε∞ of exact exchange (DD-r²SCAN), the middle-range hybrid HISS and plain r²SCAN. Each has its own band edges and its own curves, along the line between the two charges' minima. A small v is a vacancy. HSE06's levels passed their lab check, missing 55 measured ones, mostly in Si, Ge and GaN, by 0.13 eV on average (10% of the gap), while HISS's and r²SCAN's failed it. HSE06's differences within a host missed by 0.14 eV, nearly their own mean size, its only three in oxides were about 0.4 eV too shallow, and no gate oxide or silicon nitride was checked."], "members": [{"member": "Al_Hf–N_O", "note": "It lies on site 2 of O's 4 kinds (2 Hf and 1 Zr at a mean 2.11 Å in the crystal). +2 is never the stable charge. Its own record has further notes. In Al_Hf–N_O(+2), N has left its site. In Al_Hf–N_O(+1), N has left its site.", "HSE06": 2.13, "DD-r²SCAN": 2.28, "HISS": 2.62, "r²SCAN": 1.19}, {"member": "Al_Hf–Si_Hf", "note": "Its own record has further notes. The search for starts, in HSE06 or r²SCAN, met a state well under its own lowest Al_Hf–Si_Hf(+2), at this charge or another, in which the host had rearranged further or another defect had formed. That state wasn't taken as a start. The search for starts, in HSE06 or r²SCAN, met a state well under its own lowest Al_Hf–Si_Hf(+1), at this charge or another, in which the host had rearranged further or another defect had formed. That state wasn't taken as a start.", "HSE06": 0.67, "DD-r²SCAN": 1.04, "HISS": 1.15, "r²SCAN": 0.06}, {"member": "Al_Hf–Ta_Hf", "note": "Its own record has further notes. It's outside the gap in r²SCAN. The search for starts, in HSE06 or r²SCAN, met a state well under its own lowest Al_Hf–Ta_Hf(+2), at this charge or another, in which the host had rearranged further or another defect had formed. That state wasn't taken as a start.", "HSE06": 0.41, "DD-r²SCAN": 0.82, "HISS": 0.91, "r²SCAN": -0.25}, {"member": "Al_Hf–W_Hf", "note": "Its own record has further notes. The search for starts, in HSE06 or r²SCAN, met a state well under its own lowest Al_Hf–W_Hf(+2), at this charge or another, in which the host had rearranged further or another defect had formed. That state wasn't taken as a start.", "HSE06": 0.77, "DD-r²SCAN": 1.19, "HISS": 1.31, "r²SCAN": 0.14}], "agreement": {"margin": 0.03, "all methods": {"on_each_member's_sign": {"agree": 3, "disagree": 1}, "on_each_pair's_order": {"agree": 6, "disagree": 0}}, "DD-r²SCAN against HSE06": {"on_each_member's_sign": {"agree": 4, "disagree": 0}, "on_each_pair's_order": {"agree": 6, "disagree": 0}, "mean_difference": 0.337, "mean_absolute_difference_as_percent_of_the_mean_size": 33.9, "mean_absolute_difference_in_changes_between_members_as_percent_of_their_mean_size": 16.2}, "HISS against HSE06": {"on_each_member's_sign": {"agree": 4, "disagree": 0}, "on_each_pair's_order": {"agree": 6, "disagree": 0}, "mean_difference": 0.503, "mean_absolute_difference_as_percent_of_the_mean_size": 50.5, "mean_absolute_difference_in_changes_between_members_as_percent_of_their_mean_size": 3.6}, "r²SCAN against HSE06": {"on_each_member's_sign": {"agree": 3, "disagree": 1}, "on_each_pair's_order": {"agree": 6, "disagree": 0}, "mean_difference": -0.71, "mean_absolute_difference_as_percent_of_the_mean_size": 71.4, "mean_absolute_difference_in_changes_between_members_as_percent_of_their_mean_size": 19.4}}}, {"quantity": "the mean of the two charges' relaxation energies, in eV", "methods_and_checks": ["DFT, in supercells of 120 to 224 sites, with the screened hybrid HSE06, r²SCAN with 1/ε∞ of exact exchange (DD-r²SCAN), the middle-range hybrid HISS and plain r²SCAN. Each has its own band edges and its own curves, along the line between the two charges' minima. A small v is a vacancy. These missed their lab check: 20 in HSE06, mostly in GaN, were too large by 0.17 eV on average (53% of their mean), as an offset and not a factor, though changes within a host were good to 28%."], "members": [{"member": "Al_Hf–N_O", "note": "It lies on site 2 of O's 4 kinds (2 Hf and 1 Zr at a mean 2.11 Å in the crystal). +2 is never the stable charge. Its own record has further notes. In Al_Hf–N_O(+2), N has left its site. In Al_Hf–N_O(+1), N has left its site. HSE06's, DD-r²SCAN's, HISS's and r²SCAN's rest on an extended curve.", "HSE06": 3.32, "DD-r²SCAN": 3.44, "HISS": 3.8, "r²SCAN": 2.74}, {"member": "Al_Hf–Si_Hf", "note": "Its own record has further notes. HSE06's, DD-r²SCAN's and r²SCAN's rest on an extended curve.", "HSE06": 1.41, "DD-r²SCAN": 1.48, "HISS": 1.6, "r²SCAN": 1.03}, {"member": "Al_Hf–Ta_Hf", "note": "Its own record has further notes. HSE06's, DD-r²SCAN's and r²SCAN's rest on an extended curve.", "HSE06": 1.21, "DD-r²SCAN": 1.31, "HISS": 1.44}, {"member": "Al_Hf–W_Hf", "note": "Its own record has further notes. HSE06's, DD-r²SCAN's and r²SCAN's rest on an extended curve.", "HSE06": 1.41, "DD-r²SCAN": 1.49, "HISS": 1.61, "r²SCAN": 1.14}]}, {"quantity": "the classical barrier to capturing an electron, in eV, where the level is in the gap and the curves give one under 2.5", "methods_and_checks": ["DFT, in supercells of 120 to 224 sites, with the screened hybrid HSE06, r²SCAN with 1/ε∞ of exact exchange (DD-r²SCAN), the middle-range hybrid HISS and plain r²SCAN. Each has its own band edges and its own curves, along the line between the two charges' minima. A small v is a vacancy. These missed their lab check: half of 16 in HSE06 were 0.12 to 2.3 eV where the measured activation energy is under 0.09, so a high one doesn't show that the real capture is slow."], "members": [{"member": "Al_Hf–N_O", "note": "It lies on site 2 of O's 4 kinds (2 Hf and 1 Zr at a mean 2.11 Å in the crystal). +2 is never the stable charge. Its own record has further notes. In Al_Hf–N_O(+2), N has left its site. In Al_Hf–N_O(+1), N has left its site. HSE06's, DD-r²SCAN's, HISS's and r²SCAN's rest on an extended curve.", "HSE06": 0.09, "DD-r²SCAN": 0.03, "r²SCAN": 0.03}, {"member": "Al_Hf–Si_Hf", "note": "Its own record has further notes. HSE06's rests on an extended curve."}, {"member": "Al_Hf–Ta_Hf", "note": "Its own record has further notes. HSE06's is over 2.5."}, {"member": "Al_Hf–W_Hf", "note": "Its own record has further notes.", "HSE06": 1.9, "HISS": 2.44, "r²SCAN": 1.71}]}, {"quantity": "the classical barrier to capturing a hole, in eV, where the level is in the gap and the curves give one under 2.5", "methods_and_checks": ["DFT, in supercells of 120 to 224 sites, with the screened hybrid HSE06, r²SCAN with 1/ε∞ of exact exchange (DD-r²SCAN), the middle-range hybrid HISS and plain r²SCAN. Each has its own band edges and its own curves, along the line between the two charges' minima. A small v is a vacancy. These missed their lab check: half of 16 in HSE06 were 0.12 to 2.3 eV where the measured activation energy is under 0.09, so a high one doesn't show that the real capture is slow."], "members": [{"member": "Al_Hf–N_O", "note": "It lies on site 2 of O's 4 kinds (2 Hf and 1 Zr at a mean 2.11 Å in the crystal). +2 is never the stable charge. Its own record has further notes. In Al_Hf–N_O(+2), N has left its site. In Al_Hf–N_O(+1), N has left its site.", "HSE06": 0.02, "DD-r²SCAN": 0.0, "HISS": 0.0}, {"member": "Al_Hf–Si_Hf", "note": "Its own record has further notes. HSE06's, DD-r²SCAN's, HISS's and r²SCAN's rest on an extended curve.", "HSE06": 0.08, "DD-r²SCAN": 0.02, "HISS": 0.04}, {"member": "Al_Hf–Ta_Hf", "note": "Its own record has further notes. DD-r²SCAN's rests on an extended curve.", "DD-r²SCAN": 0.04, "HISS": 0.05}, {"member": "Al_Hf–W_Hf", "note": "Its own record has further notes. HSE06's, DD-r²SCAN's and r²SCAN's rest on an extended curve.", "HSE06": 0.06, "DD-r²SCAN": 0.01, "HISS": 0.01}]}]}